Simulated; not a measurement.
{"formula": "La2NiFeO6", "space_group": "C2/m", "property": "magnetic ground state among collinear orders", "method": {"name": "r²SCAN+U (U = 2.4 eV on Ni and 2.5 eV on Fe)", "program": "dft", "known_error": "On oxides and halides with a U in our tests, it told rightly whether a magnet has a net moment or is an antiferromagnet in 158 of 184, missed measured ordered moments by 0.3 μB on average, and gave an order to 10 of 11 that really have none. Its competing phases and elements may have used any of our builds. Put on one zero, their energies agreed within 0.13 meV per atom in nine of ten, but about one magnetic run in fifty ended in another state."}, "notes": ["The moments are spins alone, and a site's is that within a sphere whose radius is about 0.4 of its atom's shortest bond.", "A label such as O1 counts that element's sites, in the structure's order.", "The polarisation is averaged over about 0.1 eV."], "caution": "Some of these results are doubtful; see the notes after them.", "values": {"magnetic_order": "ferromagnetic", "kind_of_order_is_decided_in_this_method": true, "net_moment_μB_per_formula_unit": 6.0, "magnetisation_T": 0.59, "site_moments_μB": {"Ni": 1.48, "Fe": 3.73, "O1": 0.07, "O2": 0.06}, "spin_polarisation_at_fermi_level_percent": 100, "whole_band_gap_of_the_insulating_spin_eV": 2.78, "list_of_orders": [{"order": "parallel spins", "energy_meV_per_magnetic_atom": 0}, {"order": "spins opposed in half of the Fe–Ni pairs at 3.88 Å, none at 3.90 Å and none of the Ni–Ni pairs at 5.47 Å", "energy_meV_per_magnetic_atom": 14.2}, {"order": "spins opposed in all of the Fe–Ni pairs at 3.88 Å, none at 3.90 Å and none of the Ni–Ni pairs at 5.47 Å", "energy_meV_per_magnetic_atom": 32}]}, "structure": {"cell": {"a": 9.552, "b": 5.466, "c": 5.551, "beta": 125.57}, "sites": [["La", "4i", 0.2505, 0, 0.7562], ["Ni", "2a", 0, 0, 0], ["Fe", "2d", 0, 0.5, 0.5], ["O", "4i", 0.2527, 0, 0.3258], ["O", "8j", 0.0398, 0.2517, 0.7868]], "relaxed_in": "r²SCAN+U (U = 2.4 eV on Ni and 2.5 eV on Fe)", "starting_structure": "a calculated one from the Alexandria database"}, "ground_state": {"method": "r²SCAN+U", "program": "dft", "energy_above_hull_meV_per_atom": 11}, "notes_on_the_results": {"notes": ["By their coarse meshes of k-points, the list's energies can be several meV off.", "The pairs that O bridges at over 140° are Fe–O–Ni at 3.89 Å (156 to 162°).", "This is the lowest state found from 11 collinear starts. The list's distances and energies, per Ni or Fe atom, are from rougher runs with fewer k-points, on the structure relaxed from parallel spins. With the two compared states relaxed and with the full k-points, the best other state (spins opposed in all of the Fe–Ni pairs at 3.88 Å, none at 3.90 Å and none of Ni–Ni at 5.47 Å) lies 9.1 meV per Ni or Fe atom higher. The list leaves out further states, from +43 up.", "The best other state, which lay at +32 meV per Ni or Fe atom in the rougher runs, has relaxed into a structure that differs from the ground state's by a strain of up to 2.2% and shifts of up to 0.05 Å. A start with parallel spins that is relaxed from there reaches no clearly lower form.", "The electrons with a U may settle in several states, and this is the lowest that a search found in this cell.", "It is a half-metal, with its gap in the minority spin.", "The crystal comes out as a metal with its U, which suits insulators: a U favours moments, and an order of charges or orbitals that would open a gap can be missed."]}}